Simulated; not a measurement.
{"formula": "Ba2OF2", "space_group": "Ibam", "property": "Bader charges", "method": {"name": "r²SCAN, with Bader's analysis of the density", "program": "our DFT code", "known_error": "In our tests on over 100 crystals, our DFT code's and VASP's mean charges of an element differed by 0.01 e in the median, and by about 0.3 e at most, in perchlorates, where our DFT code's match a calculation with all the electrons."}, "notes": ["A Bader charge is not an oxidation state: in a salt it's usually smaller, and in an alloy it also counts how the atoms share the space.", "Our own script averages the atoms' charges, and gives any maximum of the density on a bond between two like atoms of a non-metal or metalloid to those atoms.", "The remaining notes are on the crystal's structure and ground state.", "The gap in r²SCAN is typically 20 to 30% too narrow, by our tests."], "values": {"mean_charges_e": {"Ba": 1.59, "O": -1.43, "F": -0.87}, "mean_basin_volumes_Å3": {"Ba": 27.3, "O": 18.8, "F": 18.7}}, "structure": {"cell": {"a": 6.953, "b": 9.904, "c": 6.427}, "sites": [["Ba", "8j", 0.2278, 0.1088, 0], ["O", "4a", 0, 0, 0.25], ["F", "8j", 0.1135, 0.362, 0]], "relaxed_in": "r²SCAN", "starting_structure": "a calculated one from the Open Quantum Materials Database"}, "ground_state": {"method": "r²SCAN", "program": "our DFT code", "energy_above_hull_meV_per_atom": 96, "magnetic_order": "none"}, "notes_on_the_results": {"notes": ["The remaining notes are on the crystal's structure and ground state.", "Another structure of this formula, one from Alexandria in space group Ibam too but with its atoms arranged differently, lies 21 meV per atom below the crystal."]}, "run_times": {"this_property": ["Our DFT code, r²SCAN single point with Bader charges (10 atoms, 192 k-points): 18 s on 4 vCPUs (Intel Xeon)."]}}